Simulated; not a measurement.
{"formula": "CrTiF6", "space_group": "I4/mmm", "property": "refractive index and optical absorption", "method": {"name": "r²SCAN+U by independent particles, moved to HSE06's gap, without excitons, local fields, phonons or spin–orbit coupling", "program": "dft", "known_error": "We have no test on magnets, and in our tests on 54 other crystals with direct gaps over 1.2 eV, it missed the refractive index measured below the gap by 3% on average."}, "notes": ["HSE06 can hold up moments and open a false gap in a compound that is really a metal, as many with one d electron or a mixed valence are.", "The onsets share the error of HSE06's gap. In our tests on 44 magnetic insulators of 3d metals, HSE06 missed the measured gap, mostly an edge of absorption, by 0.7 eV on average, and was usually too wide.", "The remaining notes are on the crystal's structure and ground state.", "In our tests on five chlorides and bromides, the gap in r²SCAN with a U was up to 1.5 eV too narrow. We have tested no fluoride, whose gap may be several eV too narrow.", "r²SCAN+U can choose the wrong magnetic order, or give one to a crystal that really has none."], "caution": "Some of these results are doubtful; see the notes after them.", "values": {"refractive_index_at_long_wavelengths": 1.64, "electronic_permittivity": 2.68, "refractive_index_at_589_nm": 1.72, "refractive_index_at_589_nm_by_polarisation": {"across c": 1.71, "along c": 1.73}, "birefringence_at_long_wavelengths": 0.051, "birefringence_at_589_nm": 0.013, "abbe_number": null, "onset_of_direct_absorption_at_1_per_μm_eV": 2.73, "onset_above_band_gap_eV": 0.98, "onset_of_direct_absorption_at_10_per_μm_eV": 3.23, "direct_absorption_at_589_nm_per_μm": 0.39, "efficiency_of_an_ideal_solar_cell_0.5_μm_thick_by_direct_absorption_percent": 7.9}, "structure": {"cell": {"a": 5.491, "c": 8.235}, "sites": [["Cr", "2a", 0, 0, 0], ["Ti", "2b", 0, 0, 0.5], ["F", "4e", 0, 0, 0.2755], ["F", "8h", 0.2563, 0.2563, 0]], "relaxed_in": "r²SCAN+U (U = 1 eV on Cr and 1.4 eV on Ti)", "starting_structure": "a calculated one, made by putting other elements into a structure from the Materials Project or the Crystallography Open Database and relaxing it with the learned potential PET-OMat"}, "ground_state": {"method": "r²SCAN+U", "program": "dft", "energy_above_hull_meV_per_atom": 78, "magnetic_order": "antiferromagnetic"}, "notes_on_the_results": {"notes": ["Every transition is moved up by 1.29 eV, which makes the least direct gap 1.78 eV, as in HSE06. The band gap in HSE06 is 1.74 eV, and without phonons nothing is absorbed between the two.", "The transition across r²SCAN+U's least direct gap is forbidden or nearly so: its Kane energy 2|p|²/m is under 0.01 eV. The first transition at that point whose mean Kane energy is 1 eV or more lies 2.72 eV higher.", "Direct absorption that is under 1 per μm, but can still matter in a thick piece, begins at the least direct gap of 1.78 eV.", "Some polarisation reaches 1 per μm at 2.00 eV, but from 2.09 to 2.70 eV none does, and only at 2.74 eV do they all. By axis, it is first reached at 2.73 eV across c and 2.00 eV along c. In between, the strongest absorption falls back to 0.00 per μm, at 2.58 eV.", "Up to 9 eV, the mean ε₂, smoothed by 0.1 eV, has peaks of 4.2 at 3.3 eV, 2.0 at 3.8 eV, 1.5 at 4.6 eV and 4.5 at 7.5 eV.", "Light of 589 nm lies above the direct gap, so the index there is the real part of a complex one, which we haven't tested and which can change fast with the wavelength. The mean index rises by 0.1074 from 656 to 486 nm, for an Abbe number of 6.7, which doesn't count, since the crystal absorbs at or near those wavelengths.", "Sunlight (AM1.5G) offers 21.3 mA/cm² above the band gap of 1.74 eV, of which a film 500 nm thick on a mirror, with no reflection at its front, absorbs 6.1. With only the radiative loss of a perfect absorber with that gap, a film's efficiency would be 7.9%. That is as uncertain as the absorption near the edge.", "The shift exceeds the gap that it corrects, so the strength of the absorption near the edge is uncertain. Where that absorption is strong, the index is uncertain too, even at long wavelengths. In a magnet one shift for all transitions is crude, and those within an ion's own shell, which colour many such crystals, are missing.", "The order of its spins splits polarisations that the given structure makes alike, so the spread of the onsets is unsure, and the birefringence may owe something to that order.", "A weaker band lies below the main absorption, and the onset at 1 per μm may be either's.", "The remaining notes are on the crystal's structure and ground state.", "The crystal lies 78 meV per atom above another structure of this formula, one from our own calculations in space group P-1."]}, "run_times": {"this_property": ["HSE06 single point (16 atoms, 32 k-points, spin-polarised): 27 s on 16 vCPUs (Intel Xeon Platinum 8488C).", "r²SCAN+U single point with independent-particle optics (16 atoms, 216 k-points, 140 bands, k·p interpolation between the k-points, spin-polarised): 57 s on 16 vCPUs (AMD EPYC).", "r²SCAN+U single point with independent-particle optics (16 atoms, 216 k-points, 1 k-point for the optics, 40 empty bands, spin-polarised): 32 s on 16 vCPUs (AMD EPYC).", "Together these used 31 vCPU-minutes."]}}